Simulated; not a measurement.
{"formula": "RaBiO3", "space_group": "C2/m", "property": "relaxed structure and formation energy", "method": {"name": "r²SCAN", "program": "dft", "known_error": "On oxides and halides in our tests, it missed measured formation enthalpies by 0.07 eV per atom and volumes by 1% on average."}, "notes": ["A learned potential took the relaxation's first steps, and DFT finished it. No distortion of lower symmetry was looked for, except any that an order of spins or orbitals brings, so the crystal may be unstable against one.", "The hull is built from a list of measured and predicted phases of these elements, in the same method. Most of those were relaxed by a learned potential and then loosely by DFT, which in a few left the potential's cell as it was.", "Without spin–orbit coupling, which lowers free atoms of Tl, Pb, Bi and Po, the cohesive energy is too high.", "A label such as Bi1 counts that element's sites, in the structure's order.", "The formation energy is relative to bcc Ra, rhombohedral Bi and O₂ molecules.", "Nearly all the compounds of Ra from which the hull is built are copies of like elements' compounds, so a missing competing phase is likelier than usual.", "Radium has no stable isotope, so this crystal is radioactive."], "caution": "Some of these results are doubtful; see the notes after them.", "values": {"formation_energy_eV_per_atom": -1.941, "energy_above_hull_meV_per_atom": 0, "cohesive_energy_eV_per_atom": 4.39, "band_gap_eV": 0.1, "gap_is_direct": false, "least_direct_gap_eV": 1.23, "density_g_per_cm3": 9.38, "volume_Å3_per_atom": 17.11, "magnetic_order": "none", "formation_energy_with_spin_orbit_eV_per_atom": -1.841, "band_gap_with_spin_orbit_eV": 0.0, "states_at_fermi_level_with_spin_orbit_per_eV_per_atom": null, "dimensions_of_bonding": 3, "is_polar": false, "nearest_neighbours_Å": {"Bi–O": 2.13, "Ra–O": 2.89}, "neighbours": {"Ra": "12 O at 2.89 to 3.36 Å [RaO₁₂ cuboctahedron]", "Bi1": "6 O at 2.29 Å [BiO₆ octahedron]", "Bi2": "6 O at 2.13 Å [BiO₆ octahedron]", "O1": "2 Bi at 2.13 and 2.29 Å (167° apart) and 4 Ra (1 at 2.89, 2 at 3.12 and 1 at 3.36 Å)", "O2": "2 Bi at 2.13 and 2.29 Å (171° apart) and 4 Ra at 2.98 to 3.26 Å"}, "shortest_distances_of_other_pairs_Å": {"Ra–Bi": 3.81}, "lowest_mixture_of_other_formulas": [{"formula": "Ra13Bi11O36", "space_group": "P-1", "share_of_atoms": 0.923, "formation_energy_eV_per_atom": -1.964, "structure_is_by_analogy": true}, {"formula": "Bi2O3", "space_group": "P2_1/c", "share_of_atoms": 0.077, "formation_energy_eV_per_atom": -1.284, "structure_is_from": "the Materials Project"}], "energy_above_that_mixture_meV_per_atom": -29}, "structure": {"cell": {"a": 10.784, "b": 6.224, "c": 6.249, "beta": 125.35}, "sites": [["Ra", "4i", 0.2497, 0, 0.7484], ["Bi", "2a", 0, 0, 0], ["Bi", "2d", 0, 0.5, 0.5], ["O", "4i", 0.2593, 0, 0.2203], ["O", "8j", 0.0203, 0.2585, 0.2801]], "relaxed_in": "r²SCAN", "before_relaxation": {"source": "a guess, made by putting other elements into another crystal's structure, with its cell estimated from like compounds, by learned potentials and a fit to DFT's volumes", "space_group": "C2/m", "cell": {"a": 10.828, "b": 6.255, "c": 6.306, "beta": 125.35}, "sites": [["Ra", "4i", 0.2496, 0, 0.7459], ["Bi", "2a", 0, 0, 0], ["Bi", "2d", 0, 0.5, 0.5], ["O", "4i", 0.256, 0, 0.1939], ["O", "8j", 0.034, 0.2544, 0.2907]]}}, "notes_on_the_results": {"notes": ["The values with spin–orbit coupling rest on a further run, with no atom moved. All the others leave it out. In our tests on four compounds of Pb, formation energies lay 0.12 eV per atom below measured enthalpies on average without the coupling, and 0.03 below with it. Its states at the Fermi level have no value with spin–orbit coupling, since the mesh of k-points doesn't resolve so few.", "With a gap as narrow as this crystal's, r²SCAN can put the wrong valley lowest, as it does in Ge.", "Through its 12 O, Ra shares faces with 6 Ra and 8 Bi, and corners with 12 Ra. Through its 6 O, each Bi shares faces with 8 Ra, and corners with 6 Bi (Bi–O–Bi 167 to 171°).", "Another structure of this formula, one built by analogy with a form of BaBiO₃, in space group R-3, is level with the crystal, and has nearly the same volume.", "The relaxed crystal is itself among the listed phases, one built by analogy with a form of BaBiO₃.", "No moments survive from a start with parallel spins.", "The band gap is indirect, from a point near k = (0.02, 0.5, −0.5) to the zone-boundary point k = (0, 0, 0.5). The least direct gap lies at a point near k = (0.15, 0.19, −0.55). Here k is in the reciprocal axes of the conventional cell.", "With spin–orbit coupling any gap is at most 0.03 eV.", "In r²SCAN, a gap as narrow as this crystal's is often half the real one, or less."]}, "run_times": {"relaxation_and_ground_state": ["The learned potential PET-MAD, first guess at the structure, which DFT may not use (10 atoms): 17 s on 4 vCPUs (AMD EPYC).", "r²SCAN single point, 4 runs (10 atoms): from 18 s (4×4×4 k-mesh, light settings) to 45 s (60 k-points, spin-polarised) on 4 vCPUs (Intel Xeon), summing to 1.7 min.", "r²SCAN relaxation, 2 runs (10 atoms, 6×6×6 k-mesh): 15 s (2 steps) and 63 s (11 steps) on 16 vCPUs (Intel Xeon).", "r²SCAN single point with band energies, 2 runs (10 atoms, 5×5×5 k-mesh): 9 s (bands at 132 k-points) and 16 s (bands at 240 k-points) on 16 vCPUs (Intel Xeon).", "r²SCAN single point with band energies, 2 runs (10 atoms, 5×5×5 k-mesh): 21 s (bands at 15 k-points) and 47 s (bands at 90 k-points) on 4 vCPUs (Intel Xeon).", "r²SCAN+SOC single point with band energies (10 atoms, 4×4×4 k-mesh, bands at 12 k-points): 32 s on 16 vCPUs (Intel Xeon).", "r²SCAN+SOC single point with density of states (10 atoms, 5×5×5 k-mesh, 10×10×10 k-mesh for the density of states): 3.5 min on 16 vCPUs (Intel Xeon).", "Together these used 1.7 vCPU-hours."]}}